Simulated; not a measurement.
{"formula": "MoPt", "space_group": "Amm2", "property": "electric field gradients and quadrupole couplings", "method": {"name": "r²SCAN", "program": "dft", "known_error": "These runs use's own PAW data, which differ from the ground state's."}, "notes": ["The gradients are for atoms at rest. Vzz is the tensor's principal value of largest size. A coupling is the size of eQVzz/h, for the isotope's tabulated quadrupole moment Q (Stone, IAEA, INDC(NDS)-0833, 2021). A site's number counts its element's sites in the structure's order.", "Spin–orbit coupling is left out, which can move the gradients at and beside Pt. In our tests it moved some heavy elements' by next to nothing, and Bi's in Bi₂Se₃ by over half."], "caution": "Some of these results are doubtful; see the notes after them.", "structure": {"cell": {"a": 4.466, "b": 8.47, "c": 4.828}, "sites": [["Mo", "2a", 0, 0, 0], ["Mo", "4e", 0.5, 0.1681, 0.1487], ["Pt", "2b", 0.5, 0, 0.6433], ["Pt", "4d", 0, 0.1681, 0.4866]], "relaxed_in": "r²SCAN", "starting_structure": "a calculated one from the Alexandria database"}, "values": {"sites": {"Mo1": {"Vzz_1e21_V_per_m2": -7.69, "asymmetry": 0.22, "isotope": "95Mo", "quadrupole_coupling_size_MHz": 4.09, "highest_NQR_line_MHz": 1.22}, "Mo2": {"Vzz_1e21_V_per_m2": -1.64, "asymmetry": 0.69, "isotope": "95Mo", "quadrupole_coupling_size_MHz": 0.874, "highest_NQR_line_MHz": 0.243}, "Pt1": {"Vzz_1e21_V_per_m2": -1.21, "asymmetry": 0.13, "Vzz_axis": "along a"}, "Pt2": {"Vzz_1e21_V_per_m2": 5.12, "asymmetry": 0.56, "Vzz_axis": "along its bonds to Mo and Pt"}}}, "ground_state": {"method": "r²SCAN", "program": "dft", "energy_above_hull_meV_per_atom": 77, "magnetic_order": "none"}, "notes_on_the_results": {"notes": ["At Pt1, a coarser mesh of k-points changes the gradient by 6%.", "By Löwdin's projections in the DFT code, Pt1's d orbitals hold 8.84 electrons, and dxy + dx²−y² − (dxz + dyz)/2 − dz² is −0.05, with z along the axis of Vzz; Pt2's d orbitals hold 8.82 electrons, and dxy + dx²−y² − (dxz + dyz)/2 − dz² is −0.01, with z along the axis of Vzz. These counts move charge from anions to cations, so they compare only between sites with like neighbours, and to about 0.03 electron. A positive imbalance makes Vzz more positive, but uneven p orbitals, which aren't counted, often outweigh it.", "The gradient at Pt1 and Pt2 is what is left of large parts that cancel.", "At Mo1 and Mo2, a coarser mesh of k-points may change the gradient by up to a quarter, or by 0.04 × 10²¹ V/m² where it is small.", "We haven't compared a gradient at Pt1 and Pt2 with measurement, so the known error doesn't cover it.", "The remaining notes are on the crystal's structure and ground state.", "The crystal lies 77 meV per atom above another structure of this formula, one from the Materials Project in space group Pmma."]}, "run_times": {"this_property": ["r²SCAN single point with electric field gradients (6 atoms, 4,320 k-points): 1.8 min on 4 vCPUs (Intel Xeon).", "r²SCAN single point with electric field gradients on a coarser k-mesh as a check (6 atoms, 2,160 k-points): 99 s on 4 vCPUs (Intel Xeon).", "r²SCAN single point (6 atoms, 1,000 k-points): 44 s on 4 vCPUs (Intel Xeon).", "Together these used 17 vCPU-minutes."]}}